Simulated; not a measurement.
{"formula": "Li2PtH6", "space_group": "Fm-3m", "property": "point defect", "of": {"defect": "Cu on Li's site"}, "method": {"name": "r²SCAN supercell at one k-point, searched from several starting structures in PBEsol, corrected for its size, and set against HSE06's band edges", "program": "VASP 6.6.1, with our DFT code for the band edges and the permittivity, and pydefect 0.10.1 for the correction", "known_error": "Twenty-nine levels of Ti to Cu, nearly all in tetrahedral semiconductors, were 0.2 eV from measured ones on average, but both in gaps of over 3.5 eV were 0.8 too high; formation energies were 0.5 eV off for Schottky and Frenkel pairs, nearly all in halides, and a like calculation of neutral oxygen vacancies was 0.8 eV off."}, "notes": ["The band edges are HSE06's, by our DFT code, 3.9 eV apart. Aligned by the mean electrostatic potential, HSE06's valence-band top lies 0.37 eV below r²SCAN's, and its conduction-band bottom 0.23 eV above r²SCAN's, whose gap is 3.30 eV with the supercell's settings. These values leave out spin–orbit coupling, which narrows the ground state's gap by 0.06 eV. Unless it is said below, a deep level stays put while those edges move, so its depth changes by that edge's shift.", "The remaining notes are on the crystal's structure and ground state.", "The gap in r²SCAN is typically 20 to 30% too narrow, by our tests."], "caution": "Some of these results are doubtful; see the notes after them.", "structure": {"cell": {"a": 6.692}, "sites": [["Li", "8c", 0.25, 0.25, 0.25], ["Pt", "4a", 0, 0, 0], ["H", "24e", 0.2436, 0, 0]], "relaxed_in": "r²SCAN", "starting_structure": "a calculated one from the Materials Project"}, "values": {"stable_charges": null, "transition_levels": null, "formation_energy_with_fermi_level_at_valence_band_top_eV": null, "formation_energy_with_fermi_level_in_mid_gap_eV": null}, "ground_state": {"method": "r²SCAN", "program": "our DFT code", "energy_above_hull_meV_per_atom": 0, "magnetic_order": "none"}, "notes_on_the_results": {"notes": ["Charges from +4 to −2 were calculated, in a supercell of 72 atoms whose images lie 9.5 Å apart. There, at one mean-value k-point, away from Γ, VASP relaxed 28 defect structures with PBEsol, and then, with r²SCAN, the best at each charge that the defect held. A relaxation stops, often at its first step in the second functional, once it is predicted to gain under 4 meV more in the first or 8 meV in the second, and that gain is counted. One that runs out of steps may have up to 50 meV left. The size correction (after Kumagai and Oba) uses a static permittivity of 12.3.", "The defect's levels aren't settled, since at a charge of +2 the whole cell rearranged. Started from the same rearrangement, the perfect supercell gains nothing that matters in PBEsol, so the rearrangement is the defect's own, and reaches too far for this cell.", "The study goes on without counting those runs of the defect, so none of the numbers below is settled. As the Fermi level rises through the gap, the defect's charge goes from +4 to 0. (+4/0) lies 1.12 eV above the valence-band top and 2.78 eV below the conduction-band bottom. It takes more than one electron at once (negative U), and there the charge +3 lies 0.39 eV higher, +2 lies 0.32 eV higher and +1 lies 0.13 eV higher.", "At a charge of 0, it has 5 H at 1.70 to 2.42 Å, where Li had 12 H at 2.37 Å (of which 7 H are now 2.58 to 3.35 Å away), and lies 0.9 Å off the site, and one H atom has moved 0.7 Å towards the defect's site. At a charge of +4, it has 8 H at 1.69 to 2.51 Å, where Li had 12 H at 2.37 Å (of which 4 H are now 2.83 to 3.80 Å away), and lies 1.2 Å off the site, and 2 H atoms have moved 1.8 to 2.1 Å off their sites, and two H have formed a bond of 0.87 Å.", "Formation energy, not settled: 1.23 eV with the Fermi level in mid-gap (−3.26 eV at the valence-band top and 1.23 eV at the conduction-band bottom), with chemical potentials, counted from the elements at 0 K, of −0.13 eV for Cu and −1.19 eV for Li, in equilibrium with solid Li₂PtH₄ from our own calculations, solid PtCu₃ from the Materials Project and solid PtCu from the Materials Project. By these energies the crystal can't form from H₂ at 1000 K and 1 bar (−0.71 eV for H), so the growth that needs the least of that gas is taken, whether or not it is the best. Where the energy is below zero, the defect would form until it had moved the Fermi level.", "At a charge of +4 the defect can capture an electron from the conduction-band bottom, which frees 2.39 eV. Its luminescence isn't settled, since its levels aren't, so these numbers are only for information. The atoms then move, by 6.8 amu^½ Å in mass-weighted distance, and give 1.09 eV to phonons, so the emission peaks at 1.30 eV. Of that relaxation, 0.49 eV is the correction for the cell's size, mostly for the ions' polarisation beyond it. The motion and its forces are only those within the cell. By the forces that set off that motion, the phonons' mean energy is 109 meV, and so the Huang–Rhys factor is 10. That makes the band 0.81 eV wide at half its height in the cold, and 0.82 eV at 300 K. The two states' parabolas cross 0.38 eV up, which is the classical barrier to capture without light. Any error in HSE06's gap passes into these energies. This capture is at the level (+4/+3), 1.51 eV above the valence-band top and 2.39 eV below the conduction-band bottom. That isn't among the levels above, since the state at a charge of +3 misses being stable by 0.39 eV where it comes nearest. In that state, with one unpaired electron and 58% of the atoms' spin on two Pt, it has 7 H at 1.75 to 2.49 Å, where Li had 12 H at 2.37 Å (of which 5 H are now 2.74 to 3.53 Å away), and lies 0.9 Å off the site, and 2 H atoms have moved 2.2 to 2.4 Å off their sites.", "At a charge of +4, +2 and −2 at least one starting structure didn't settle, or rearranged the whole cell, and is left out. Where Cu has a partly filled d or f shell, its levels are less sure, since r²SCAN misplaces such a shell.", "These further numbers aren't settled. Another state at a charge of +2 isn't counted, since the whole cell rearranged. If it is counted, then by r²SCAN's own states, at +4, +3, +2, +1, 0, −1 and −2, (+4/+2) lies 0.79 eV above the valence-band top, and (+2/0) lies 1.45 eV above the valence-band top.", "No charge more positive than +4 was calculated, though it may reach one, so a level may be missing, and the formation energy too high. Each charge's spin was chosen at a k-point that splits degenerate levels, and in PBEsol unless another came close there, so a higher one may be the true one. An electron that might trap itself beside it wasn't sought. Only the nearest neighbours are listed, so longer bonds may be left out."]}, "run_times": {"this_property": ["Our DFT code, HSE06 single point with band energies (9 atoms, 4×4×4 k-mesh, bands at 2 k-points): 4 s on 16 vCPUs (Intel Xeon).", "Our DFT code, r²SCAN single point with band energies (9 atoms, 6×6×6 k-mesh, bands at 4 k-points): 3 s on 4 vCPUs (AMD EPYC).", "Our DFT code, r²SCAN DFPT Γ-point phonons, permittivity and Born charges with their ground state (9 atoms, 5×5×5 k-mesh, 6×6×6 k-mesh for the field's response in a reduced basis, 10×10×10 k-mesh for the sum of the electric susceptibility): 71 s on 4 vCPUs (Intel Xeon).", "pydefect, finite-size charge corrections, 36 runs: 2 to 3 s each on 4 vCPUs (AMD EPYC), summing to 91 s.", "Its runs, timed or not, include those on the perfect crystal, and any on an element, but not those behind its hull of competing phases."]}}